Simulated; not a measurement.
{"formula": "InGa3Sn3", "space_group": "P6_3/m", "property": "Bader charges", "method": {"name": "r²SCAN, with Bader's analysis of the density", "program": "our DFT code", "known_error": "In our tests on over 100 crystals, our DFT code's and VASP's mean charges of an element differed by 0.01 e in the median, and by about 0.3 e at most, in perchlorates, where our DFT code's match a calculation with all the electrons."}, "notes": ["A Bader charge is not an oxidation state: in a salt it's usually smaller, and in an alloy it also counts how the atoms share the space.", "Our own script averages the atoms' charges, and gives any maximum of the density on a bond between two like atoms of a non-metal or metalloid to those atoms.", "Electrons between the atoms, as in an electride, count as an atom's unless the density has a maximum there.", "The values leave out spin–orbit coupling.", "The remaining notes are on the crystal's structure and ground state.", "r²SCAN puts grey tin, the reference for Sn, about 0.1 eV per atom too far below white tin, the metal (against the real difference in Mehl et al., arXiv:2010.07168). So a metal's formation energy can be about 0.1 eV too high for each Sn atom, as our fit to measured intermetallics also finds, with a wide scatter. That changes its energy above the hull only where elemental Sn is a competing phase."], "caution": "The crystal's structure or ground state is in some doubt; see the notes after the results.", "structure": {"cell": {"a": 8.777, "c": 4.942}, "sites": [["In", "2c", "1/3", "2/3", 0.25], ["Ga", "6h", 0.0318, 0.2028, 0.25], ["Sn", "6h", 0.4328, 0.3584, 0.25]], "relaxed_in": "r²SCAN", "starting_structure": "a calculated one from the Alexandria database"}, "values": {"mean_charges_e": {"In": 0.15, "Ga": -0.07, "Sn": 0.02}, "mean_basin_volumes_Å3": {"In": 24.7, "Ga": 19.6, "Sn": 27.1}}, "ground_state": {"method": "r²SCAN", "program": "our DFT code", "energy_above_hull_meV_per_atom": 196, "magnetic_order": "none"}, "notes_on_the_results": {"notes": ["The remaining notes are on the crystal's structure and ground state.", "Started from a learned potential's guess instead, DFT relaxes the crystal into another form, with space group P6_3/m and 26.23 Å³ per atom, which is 51 meV per atom lower, and which the energy above the hull doesn't count."]}, "run_times": {"this_property": ["Our DFT code, r²SCAN single point with Bader charges (14 atoms, 324 k-points): 13 s on 16 vCPUs (Intel Xeon)."]}}